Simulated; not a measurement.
{"formula": "KAgBaCl4", "space_group": "P2_1/m", "property": "relaxed structure and formation energy", "method": {"name": "r²SCAN+rVV10", "program": "dft"}, "notes": ["A learned potential took the relaxation's first steps, and DFT finished it. No distortion of lower symmetry was looked for, except any that an order of spins or orbitals brings, so the crystal may be unstable against one.", "The hull is built from a list of measured and predicted phases of these elements, in the same method. Most of those were relaxed by a learned potential and then loosely by DFT, which in a few left the potential's cell as it was.", "In our tests the cohesive energies of 22 transition metals missed by 0.4 eV per atom on average, and a compound carries its elements' errors in proportion.", "A label such as Cl1 counts that element's sites, in the structure's order.", "The formation energy is relative to bcc K, fcc Ag, bcc Ba and Cl₂ molecules.", "Our list of phases has no other structure of this formula, so none was compared.", "r²SCAN+rVV10 puts Cu's and Ag's filled d levels too high, so such a compound's gap is typically 1 to 2 eV too narrow, and can close."], "structure": {"cell": {"a": 7.23, "b": 6.813, "c": 8.618, "beta": 108.64}, "sites": [["K", "2e", 0.2396, 0.25, 0.0587], ["Ag", "2e", 0.7528, 0.25, 0.7054], ["Ba", "2e", 0.2385, 0.25, 0.5619], ["Cl", "2e", 0.5598, 0.25, 0.8939], ["Cl", "2e", 0.5632, 0.25, 0.3973], ["Cl", "4f", 0.0195, 0.5109, 0.7414]], "relaxed_in": "r²SCAN+rVV10", "before_relaxation": {"source": "a calculated one from the Alexandria database", "space_group": "P2_1/m", "cell": {"a": 7.394, "b": 7.131, "c": 8.875, "beta": 107.99}, "sites": [["K", "2e", 0.2488, 0.25, 0.0588], ["Ag", "2e", 0.7526, 0.25, 0.6976], ["Ba", "2e", 0.23, 0.25, 0.5583], ["Cl", "2e", 0.5486, 0.25, 0.877], ["Cl", "2e", 0.5496, 0.25, 0.3997], ["Cl", "4f", 0.0118, 0.5081, 0.7344]]}}, "values": {"formation_energy_eV_per_atom": -2.067, "energy_above_hull_meV_per_atom": 77, "cohesive_energy_eV_per_atom": 3.72, "band_gap_eV": 3.73, "gap_is_direct": false, "least_direct_gap_eV": 3.77, "density_g_per_cm3": 3.52, "volume_Å3_per_atom": 28.73, "magnetic_order": "none", "dimensions_of_bonding": 3, "is_polar": false, "nearest_neighbours_Å": {"Ag–Cl": 2.46, "Ba–Cl": 3.06, "K–Cl": 3.08}, "neighbours": {"K": "8 Cl at 3.08 to 3.67 Å", "Ag": "4 Cl (1 at 2.46 and 3 at 2.57 Å) [AgCl₄, with angles of 88, 105, 117 and 119°]", "Ba": "8 Cl (6 at 3.06 to 3.14 and 2 at 3.67 Å) and 1 Ag at 3.52 Å", "Cl1": "1 Ag at 2.46 Å, 1 Ba at 3.06 Å and 3 K (1 at 3.08 and 2 at 3.67 Å)", "Cl2": "1 Ag at 2.57 Å, 1 K at 3.10 Å and 3 Ba (1 at 3.11 and 2 at 3.67 Å)", "Cl3": "1 Ag at 2.57 Å, 2 Ba at 3.10 and 3.14 Å and 2 K at 3.22 and 3.35 Å"}, "shortest_distances_of_other_pairs_Å": {"K–Ag": 3.85}, "lowest_mixture_of_other_formulas": [{"formula": "BaCl2", "space_group": "Pnma", "share_of_atoms": 0.429, "formation_energy_eV_per_atom": -3.03, "structure_is_from": "the Materials Project"}, {"formula": "AgCl", "space_group": "Fm-3m", "share_of_atoms": 0.286, "formation_energy_eV_per_atom": -0.673, "structure_is_from": "the Materials Project"}, {"formula": "KCl", "space_group": "Fm-3m", "share_of_atoms": 0.286, "formation_energy_eV_per_atom": -2.288, "structure_is_from": "the Materials Project"}], "energy_above_that_mixture_meV_per_atom": 77}, "notes_on_the_results": {"notes": ["Through its 4 Cl, Ag shares edges with 4 Ba. Through its 8 Cl, Ba shares edges with 4 Ag and 4 Ba, and corners with 2 Ba. That count leaves out K.", "No moments survive from a start with parallel spins.", "The band gap is indirect, from a point near k = (0.33, 0, 0.33) to Γ. The least direct gap lies at Γ. Here k is in the reciprocal axes of the conventional cell."], "on_the_method": {"known_error": "On compounds with a large volume per atom in our tests, it missed measured formation enthalpies by 0.06 eV per atom and volumes by 1.7% on average. Its competing phases and elements may have used any of our builds. Put on one zero, their energies agreed within 0.13 meV per atom in nine of ten, but about one magnetic run in fifty ended in another state."}}, "run_times": {"relaxation_and_ground_state": ["The learned potential PET-MAD, first guess at the structure, which DFT may not use (14 atoms): 12 s on 4 vCPUs (AMD EPYC).", "r²SCAN+rVV10 single point (14 atoms, 24 k-points, spin-polarised): 31 s on 4 vCPUs (Intel Xeon).", "r²SCAN+rVV10 single point (14 atoms, 96 k-points): 8 s on 16 vCPUs (Intel Xeon).", "r²SCAN+rVV10 relaxation (14 atoms, 24 k-points, 6 steps): 17 s on 16 vCPUs (Intel Xeon).", "r²SCAN+rVV10 single point with band energies (14 atoms, 24 k-points, bands at 76 k-points): 21 s on 16 vCPUs (Intel Xeon).", "r²SCAN+rVV10 single point with band energies (14 atoms, 24 k-points, bands at 16 k-points): 17 s on 4 vCPUs (Intel Xeon).", "Together these used 16 vCPU-minutes."]}}